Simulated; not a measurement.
{"formula": "BaSrGeS4", "space_group": "P2_1/m", "property": "point defect", "of": {"defect": "Ge vacancy"}, "method": {"name": "HSE06 supercell at one k-point, with the atoms held where r²SCAN+rVV10 left them after a search in PBEsol, and corrected for its size", "program": "VASP 6.6.1, with our DFT code for the band gap and the permittivities, and pydefect 0.10.1 for the correction"}, "notes": ["Charges from +2 to −4 were calculated, in a supercell of 56 atoms whose images lie 11.3 Å apart. There, at one mean-value k-point, away from Γ, VASP relaxed 48 defect structures with PBEsol, and then, with r²SCAN+rVV10, the best at each charge that the defect held. A relaxation stops, often at its first step in the second functional, once it is predicted to gain under 4 meV more in the first or 8 meV in the second, and that gain is counted. One that runs out of steps may have up to 50 meV left. The size correction (after Kumagai and Oba) uses a static permittivity taken as 10 to 90 by axis. In our DFT code's perturbation theory with r²SCAN a polar vibration is imaginary, at 31i cm⁻¹, so the crystal has no static permittivity of its own, and that vibration is taken as real and very soft.", "At a charge of −2 or above, the vacancy's holes can bond the anions around it in many ways. So further starting structures brought those anions together, or moved one towards the empty site. The most promising new structures, if any, were also relaxed in r²SCAN+rVV10, and count where it finds them clearly lower. A still lower one isn't ruled out.", "The remaining notes are on the crystal's structure and ground state.", "The gap in r²SCAN+rVV10 is typically 20 to 30% too narrow, by our tests."], "caution": "Some of these results are doubtful; see the notes after them.", "structure": {"cell": {"a": 6.724, "b": 6.733, "c": 8.546, "beta": 108.42}, "sites": [["Ba", "2e", 0.2244, 0.25, 0.4287], ["Sr", "2e", 0.2756, 0.25, 0.9479], ["Ge", "2e", 0.7166, 0.25, 0.8045], ["S", "2e", 0.898, 0.25, 0.0686], ["S", "2e", 0.9101, 0.25, 0.6371], ["S", "4f", 0.4998, 0.0051, 0.2503]], "relaxed_in": "r²SCAN+rVV10", "starting_structure": "a calculated one from the Alexandria database"}, "values": {"host_band_gap_eV": 3.54, "stable_charges": [2, 0, -2, -4], "transition_levels": [{"charges": "+2/0", "above_valence_band_eV": 1.36, "below_conduction_band_eV": 2.18}, {"charges": "0/-2", "above_valence_band_eV": 1.75, "below_conduction_band_eV": 1.79}, {"charges": "-2/-4", "above_valence_band_eV": 2.41, "below_conduction_band_eV": 1.13}]}, "ground_state": {"method": "r²SCAN+rVV10", "program": "our DFT code", "energy_above_hull_meV_per_atom": 0, "magnetic_order": "none"}, "notes_on_the_results": {"notes": ["By its imaginary polar vibration the perfect crystal would distort at 0 K, and these numbers are for the undistorted form.", "VASP then ran HSE06 on seven of the defect's structures and on the perfect cell, with the atoms held. Those are the states that were stable in r²SCAN or might become so, and the hybrid hasn't tested any other charge. The valence-band top is the perfect cell's highest level, moved by r²SCAN's step from its k-point to the true top, and the gap of 3.5 eV is HSE06's by our DFT code.", "As the Fermi level rises through the gap, the defect's charge goes from +2 to 0, then −2, then −4. (+2/0) lies 1.36 eV above the valence-band top and 2.18 eV below the conduction-band bottom. It takes more than one electron at once (negative U), and there the charge +1 lies 0.29 eV higher. (0/−2) lies 1.75 eV above the valence-band top and 1.79 eV below the conduction-band bottom. It takes more than one electron at once (negative U), and there the charge −1 lies 0.70 eV higher. (−2/−4) lies 2.41 eV above the valence-band top and 1.13 eV below the conduction-band bottom. It takes more than one electron at once (negative U), and there the charge −3 lies 0.40 eV higher.", "Counting from the valence-band top, the study from r²SCAN+rVV10's energies, in the same gap, has (+2/0) at 1.28 eV; (0/−2) at 1.62 eV; (−2/−4) at 2.32 eV.", "At a charge of −4, its 4 nearest S (at first 2.21 Å away) move by 0.2 to 0.5 Å outwards. At a charge of −2, its 4 nearest S (at first 2.21 Å away) move by up to 0.3 Å outwards and 0.4 Å inwards, and two S have formed a bond of 2.11 Å. At a charge of 0, one S atom nearby moves 1.6 Å towards the site, and then has 2 S at 2.07 Å. At a charge of +2, one S atom nearby moves 2.1 Å, into the empty site, and then has 3 S at 2.05 Å.", "At a charge of +2 it has in effect become S on Ge's site beside a vacancy of S. No barrier to that change was calculated, so a plain vacancy may persist, with other levels. Only the nearest neighbours are listed, so longer bonds may be left out.", "HSE06 often makes so wide a gap too narrow, by a few tenths of an eV or, in the widest, by over 2 eV, so levels may lie further from one edge or both than is given, and one just inside the true gap may be missed."], "on_the_method": {"known_error": "This sort of defect wasn't checked systematically, but donors' levels deeper than 0.1 eV were 0.3 eV from measured ones on average, and anion vacancies' 0.5 eV."}}, "run_times": {"this_property": ["Our DFT code, r²SCAN single point, 2 runs (14 atoms): 8 s (24 k-points) and 26 s (96 k-points) on 4 vCPUs (AMD EPYC).", "Our DFT code, r²SCAN single point with band energies, 2 runs (14 atoms, 24 k-points): 8 s (bands at 37 k-points) and 10 s (bands at 84 k-points) on 16 vCPUs.", "Our DFT code, HSE06 single point with band energies (14 atoms, 24 k-points, bands at 4 k-points): 2.0 min on 16 vCPUs (AMD EPYC).", "Our DFT code, r²SCAN single point with band energies (14 atoms, 60 k-points, bands at 4 k-points): 14 s on 4 vCPUs (AMD EPYC).", "Our DFT code, r²SCAN DFPT Γ-point phonons, permittivity and Born charges with their ground state (14 atoms, 48 k-points, further k-points of its own for the field's response): 77 s on 16 vCPUs (AMD EPYC).", "pydefect, finite-size charge corrections, 48 runs: 2 to 3 s each on 4 vCPUs, summing to 2.0 min.", "Its runs, timed or not, include those on the perfect crystal, and the semilocal search for the defect's structures."]}}